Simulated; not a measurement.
{"formula": "Nb2CrB2", "space_group": "P4/mbm", "property": "vacancy", "of": {"defect": "B vacancy", "charge": 0}, "method": {"name": "r²SCAN supercell, relaxed in a fixed cell", "program": "dft", "known_error": "In 25 pure metals the vacancy's energy was 0.3 eV from the measured one on average and up to 1.1 eV off; no alloy or metallic compound was checked, and of magnetic compounds only two oxides, whose O vacancies were 0.3 and 0.9 eV too high."}, "notes": ["It is in a ferromagnetic supercell of 80 atoms that repeats every 10.6 Å.", "In the compound the chemical potential of B is at most its element's, and wherever it is lower, the vacancy costs less by as much.", "The remaining notes are on the crystal's structure and ground state.", "r²SCAN puts the magnetic metals Cr, Fe and Co too low in energy beside many of their compounds, so one that has been made can seem unstable, most of all where that element is among its competing phases."], "caution": "The crystal's structure or ground state is in some doubt; see the notes after the results.", "structure": {"cell": {"a": 5.936, "c": 3.24}, "sites": [["Nb", "4g", 0.181, 0.681, 0], ["Cr", "2b", 0, 0, 0.5], ["B", "4h", 0.39, 0.89, 0.5]], "relaxed_in": "r²SCAN", "starting_structure": "a calculated one from the Materials Project"}, "values": {"formation_energy_with_its_atom_put_in_its_element_eV": 3.24, "the_same_with_no_atom_moved_eV": 3.36, "element_as": "α-rhombohedral B (space group R-3m)", "change_of_net_moment_muB": 1.9}, "ground_state": {"method": "r²SCAN", "program": "dft", "energy_above_hull_meV_per_atom": 23, "magnetic_order": "ferromagnetic", "kind_of_order_is_decided_in_this_method": false}, "notes_on_the_results": {"notes": ["Relaxing moves the nearest atom, B, by 0.09 Å outwards.", "A learned potential (PET-OMat) gave DFT its first guess, and found no other low minimum by pushing the atoms around this vacancy.", "The remaining notes are on the crystal's structure and ground state.", "The magnetic order is undecided, since the lowest states are too close to rank with confidence. DFT often gives a metal weak moments that the real one lacks, so this one's may not be real."]}, "run_times": {"this_property": ["The learned potential PET-OMat, relaxations of a supercell with a vacancy (79 atoms, 1 defect position): 19 s on 16 vCPUs (Intel Xeon).", "r²SCAN relaxation in a fixed cell, 2 runs (3×3×3 k-mesh, spin-polarised, 4 steps): 1.9 min (80 atoms) and 2.0 min (79 atoms) on 16 vCPUs (AMD EPYC).", "r²SCAN single point, 3 runs (spin-polarised): from 15 s (10 atoms, 1,536 k-points) to 7.8 min (79 atoms, 192 k-points) on 16 vCPUs (AMD EPYC), summing to 9.7 min.", "r²SCAN single point (10 atoms, 216 k-points, spin-polarised): 11 s on 4 vCPUs (AMD EPYC).", "Together these used 3.7 vCPU-hours.", "Its runs, timed or not, include those on the perfect crystal, but not any shared ones behind its element's energy."]}}